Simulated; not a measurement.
{"formula": "Mn2OF3", "space_group": "Imma", "property": "dielectric response", "method": {"name": "r²SCAN+U (U = 1.7 eV on Mn) finite displacements for the vibrations and the Born charges, by forces and Berry phases, and HSE06 perturbation theory for the electronic permittivity, at 0 K, in its magnetic order", "program": "dft", "known_error": "In our tests of this method on magnetic insulators in which HSE06 gave a value, most of them with a U, the electronic permittivity was typically 5% from the measured one (12 crystals, whose mean errors reached 10%), and the static one typically 7% (15, many measured at room temperature, whose mean errors reached 21%)."}, "notes": ["Perturbation theory here doesn't take r²SCAN with spin, so the electronic permittivity is HSE06's, on the same structure.", "The indices and the reflectance, at normal incidence, hold well below the gap and above the vibrations, and the polarisability is by Clausius and Mossotti's relation. A single permittivity is a mean over directions, and the single index and the reflectance follow from the mean electronic permittivity. The principal indices are listed lowest first, and the birefringence is their spread.", "Tensors have x along a and y in the plane of a and b, and a Born tensor is that of the atom at its site's listed position, with a row for each direction of the field. An element's sites are numbered in the structure's order.", "The listed frequencies are harmonic, at Γ and transverse, with each degenerate set given once. Stability away from Γ wasn't calculated.", "The remaining notes are on the crystal's structure and ground state.", "In our tests on five chlorides and bromides, the gap in r²SCAN with a U was up to 1.5 eV too narrow. We have tested no fluoride, whose gap may be several eV too narrow.", "r²SCAN+U can choose the wrong magnetic order, or give one to a crystal that really has none."], "caution": "Some of these results are doubtful; see the notes after them.", "values": {"static_permittivity": 11.0, "electronic_permittivity": 4.11, "ionic_permittivity": 6.91, "refractive_index": 2.03, "principal_refractive_indices": [1.763, 1.995, 2.287], "birefringence": 0.524, "reflectance_below_the_gap": 0.115, "electronic_polarisability_Å3_per_formula_unit": 8.7, "static_permittivity_tensor": [[16.3, 0, 0], [0, 8.24, 0], [0, 0, 8.51]], "electronic_permittivity_tensor": [[5.23, 0, 0], [0, 3.11, 0], [0, 0, 3.98]], "born_charges_e": [{"site": "Mn1", "mean": 3.27, "tensor": [[5.19, 0, -0.87], [0, 2.98, 0], [0.2, 0, 1.64]]}, {"site": "Mn2", "mean": 2.64, "tensor": [[2.85, 0, 0], [0, 2.47, 0], [0, 0, 2.59]]}, {"site": "O", "mean": -1.97, "tensor": [[-4.15, 0, 0], [0, -0.94, 0], [0, 0, -0.81]]}, {"site": "F1", "mean": -1.35, "tensor": [[-1.6, 0, 0], [0, -0.7, 0], [0, 0, -1.75]]}, {"site": "F2", "mean": -1.3, "tensor": [[-1.15, 0, 0.1], [0, -1.9, 0], [0.48, 0, -0.84]]}], "infrared_active_frequencies_cm-1": [99, 144, 168, 178, 214, 239, 277, 286, 304, 325, 350, 379, 400, 404, 499, 594], "permittivity_that_each_adds": [0.29, 0.0, 0.42, 1.03, 0.83, 0.44, 0.79, 0.0, 0.07, 0.61, 0.18, 0.17, 0.2, 0.67, 1.17, 0.03], "other_optical_frequencies_cm-1": [48, 67, 129, 156, 204, 224, 229, 266, 275, 280, 288, 368, 390, 392, 418, 506, 523], "highest_polar_longitudinal_frequency_cm-1": 687}, "structure": {"cell": {"a": 6.246, "b": 6.862, "c": 6.685}, "sites": [["Mn", "4c", 0.25, 0.25, 0.25], ["Mn", "4e", 0, 0.25, 0.7109], ["O", "4e", 0, 0.25, 0.4123], ["F", "4e", 0, 0.25, 0.0284], ["F", "8g", 0.25, 0.5436, 0.25]], "relaxed_in": "r²SCAN+U (U = 1.7 eV on Mn)", "starting_structure": "a calculated one from the Materials Project"}, "ground_state": {"method": "r²SCAN+U", "program": "dft", "energy_above_hull_meV_per_atom": 31, "magnetic_order": "ferromagnetic"}, "notes_on_the_results": {"notes": ["Of the 6.91 that the ions add to the mean permittivity, 1.17 comes from the vibration at 499 cm⁻¹ (kinetic energy 77% O and 20% Mn), 1.03 from that at 178 cm⁻¹ (76% F and 22% Mn) and 0.83 from that at 214 cm⁻¹ (79% Mn and 16% F). The lowest vibration that adds 0.1 or more is at 99 cm⁻¹ (78% F and 19% Mn), and adds 0.29. The polar vibrations' mean frequency, weighted by what each adds and taken over inverse squares, is 229 cm⁻¹.", "The lowest optical vibration's kinetic energy is 53% Mn, 30% F and 17% O, and the highest one's 81% O and 18% Mn.", "Where the gap without exact exchange is narrow or closed, as it is here, HSE06's electronic permittivity can be far off.", "The structure's symmetry forbids piezoelectricity.", "A comparison in PBEsol, with a U of 3.9 eV on Mn, on the crystal relaxed again, gave no result. In PBEsol+U the least direct gap is only 0.29 eV, under our limit of 0.3 eV, below which the response to a field may not be converged. That relaxation, and any run in PBEsol with phonons or Berry phases, count in this record's times, but not in its values."]}, "run_times": {"this_property": ["r²SCAN+U finite-difference Γ-point phonons with their ground state (12 atoms, 256 k-points, spin-polarised): 1.9 min on 16 vCPUs (AMD EPYC).", "r²SCAN+U single point with Berry-phase polarisation, 15 runs (12 atoms, 7×7×7 k-mesh, spin-polarised): 8 to 74 s each on 16 vCPUs, summing to 7.4 min.", "HSE06 single point (12 atoms, 4×4×4 k-mesh, spin-polarised): 85 s on 16 vCPUs (Intel Xeon).", "HSE06 DFPT permittivity and Born charges with their ground state (12 atoms, 4×4×4 k-mesh, further k-points of its own for the field's response, spin-polarised): 3.3 min on 32 vCPUs (Intel Xeon).", "PBEsol+U single point, 5 runs (12 atoms, spin-polarised): from 4 s (32 k-points, light settings) to 16 s (256 k-points) on 4 vCPUs, summing to 53 s.", "PBEsol+U search for the lowest filling of the orbitals, 2 runs (12 atoms, 3×3×3 k-mesh, spin-polarised, light settings): 3 to 7 s each on 4 vCPUs (AMD EPYC).", "PBEsol+U relaxation (12 atoms, 5×5×5 k-mesh, spin-polarised, 5 steps): 8 s on 16 vCPUs (AMD EPYC).", "PBEsol+U single point with band energies (12 atoms, 256 k-points, bands at 136 k-points, spin-polarised): 12 s on 16 vCPUs (AMD EPYC).", "PBEsol+U single point with band energies (12 atoms, 256 k-points, bands at 6 k-points, spin-polarised): 11 s on 4 vCPUs (AMD EPYC).", "Together these used 4.8 vCPU-hours."]}}